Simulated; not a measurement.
{"reaction": "BH2I → BH2 + I", "what": "Loss of I from iodoborane as a radical, in the gas", "about": "Each species is calculated as one uncharged molecule in vacuum, in its lowest form found, whatever its form in a real solid, liquid or vapour. Molecules are chosen to fill series, and some have never been made.", "series": ["Loss of I from MH2I as a radical, in the gas", "Loss of X from BH2X as a radical, in the gas", "Loss of I from BIZ2 as a radical, in the gas", "Loss of I from BIₙH₃₋ₙ as a radical, in the gas"], "method": {"program": "The DFT code, in Gaussian basis sets, with all electrons and scalar relativity (X2C).", "structures": "Shapes, conformers and spins were searched with the learned potential OrbMol-v2. The lowest few of each spin were then relaxed in PBE0-D3(BJ), which also gave the harmonic vibrations. That used x2c-TZVPPall on C and H, and the energies' basis on other atoms.", "energies": "Single points on those structures, each with a search for lower electronic states, in x2c-TZVPPall (quadruple zeta from K on) with added diffuse functions, and with no counterpoise correction. Open shells are unrestricted, and so is a singlet where that lowers it. Each species has the spin that is lowest in ωB97M-V, which is the main method. ωB97M(2) is a double hybrid.", "CCSD(T)": "On restricted Hartree–Fock orbitals, in x2c-TZVPPall, plus MP2's change on going to x2c-QZVPPall with added diffuse functions. Hf to Hg instead have cc-pwCVTZ-PP and cc-pwCVQZ-PP, with core potentials. The valence is correlated, with any shells just under it, and the rest is frozen. It isn't extrapolated to a complete basis.", "thermal_terms": "An ideal gas at 1 bar, of rigid rotors with PBE0-D3(BJ)'s unscaled harmonic vibrations. The entropy of modes under about 100 cm⁻¹ is damped by Grimme's formula. Only one conformer counts, so entropies and free energies of floppy molecules are rough. All the methods share these terms, and the spin–orbit shift.", "charges_and_bond_orders": "Intrinsic charges and spin populations come from the DFT code's own form of intrinsic atomic orbitals, and bond orders are Wiberg–Mayer indices in similar orbitals.", "spin_orbit_coupling": "Its shift is that of self-consistent two-component PBE0, in a triple-zeta basis with spin–orbit core potentials on heavy atoms. A light degenerate radical has its first-order lowering instead, and a free F, Cl or Br atom has its hydride's shift plus that lowering (an atom's from the DFT code's built-in PBE atom)."}, "check_against_measurements": "This reaction counts as unchecked, as the check had too few cases like it. On 36 measured main-group bond enthalpies (nearly all to H, halogens or alkyls, and none of them to Ga or In), ωB97M-V is off by a mean of 10 kJ/mol (3.1%), and passes the marks that were set beforehand.", "check_of_the_search": "Of 139 random reactions that were searched again, with 2.5 times the effort and other random starts, 0 of 263 species and 2 of 32 saddles came out over 4 kJ/mol lower. The largest fall in a barrier was 41 kJ/mol (13%). The reaction enthalpies moved by a mean of 0.1 kJ/mol (0.04%). That leaves out 1 whose repeat hadn't ended.", "products_less_reactants": {"enthalpy_at_298_K_kJ_per_mol": {"ωB97M-V": 355.2, "PBE0-D3(BJ)": 359.5, "r²SCAN-D4": 351.0, "ωB97M(2)": 362.0, "CCSD(T)": 359.8}, "agreement": "The 5 values agree on its sign. They span 11 kJ/mol, or 3% of ωB97M-V's.", "its_parts_kJ_per_mol": {"ωB97M-V electronic energy": 396.6, "spin–orbit shift": -32.0, "PBE0-D3(BJ) zero-point energy": -15.0, "heating to 298 K": 5.5}, "PBE0-D3(BJ)_entropy_at_298_K_J_per_mol_K": 121, "ωB97M-V_Gibbs_energy_at_1_bar_kJ_per_mol": {"298 K": 319, "500 K": 294, "700 K": 269}, "D3(BJ)_dispersion's_part_of_PBE0's_value_kJ_per_mol": 3.8}, "the_broken_bond_in_PBE0-D3(BJ)": {"ligand": "I", "distances_Å": {"B–I": 2.1}, "bond_order": 1.42, "relaxed_force_constant_N_per_m": 244, "ligand's_intrinsic_charge_e": 0.09, "ligand's_Bader_charge_e": -0.35, "electronic_energy_to_part_the_unrelaxed_fragments_kJ_per_mol": 401, "their_relaxation_afterwards_kJ_per_mol": {"the rest": -1, "the ligand": 0}}, "ceilings_on_the_rate": {"method": "A rough ceiling, as no path was searched: the equilibrium constant, times the rate at which the two products would rejoin if every collision of hard spheres 5 Å across did so, and at most kT/h. A barrier to rejoining, a change of spin or the need to line up makes the real rate lower, perhaps by powers of ten. It's the forward rate alone, in the high-pressure limit, so a small molecule at a reactor's pressure can be far slower, and a surface far faster. The rates aren't checked against measurements, and an error of 10 kJ/mol changes one 8-fold at 300 °C. The methods share their entropies, whose error can be tenfold too, and isn't in the spread.", "200 °C": {"log10_of_the_rate_per_s": {"ωB97M-V": -22.8, "PBE0-D3(BJ)": -23.3, "r²SCAN-D4": -22.3, "ωB97M(2)": -23.6, "CCSD(T)": -23.3}, "spread_across_methods_in_powers_of_ten": 1.2, "in_ωB97M-V": {"set_by": "the products' parting", "ΔH_kJ_per_mol": 357, "log10_of_the_prefactor_of_exp(−ΔH/RT)_per_s": 16.6}}, "300 °C": {"log10_of_the_rate_per_s": {"ωB97M-V": -16.0, "PBE0-D3(BJ)": -16.4, "r²SCAN-D4": -15.6, "ωB97M(2)": -16.6, "CCSD(T)": -16.4}, "spread_across_methods_in_powers_of_ten": 1.0, "in_ωB97M-V": {"set_by": "the products' parting", "ΔH_kJ_per_mol": 357, "log10_of_the_prefactor_of_exp(−ΔH/RT)_per_s": 16.6}}, "400 °C": {"log10_of_the_rate_per_s": {"ωB97M-V": -11.2, "PBE0-D3(BJ)": -11.5, "r²SCAN-D4": -10.8, "ωB97M(2)": -11.7, "CCSD(T)": -11.5}, "spread_across_methods_in_powers_of_ten": 0.9, "in_ωB97M-V": {"set_by": "the products' parting", "ΔH_kJ_per_mol": 357, "log10_of_the_prefactor_of_exp(−ΔH/RT)_per_s": 16.6}}}, "species": [{"species": "BH2I", "name": "iodoborane", "formula": "H2BI", "spin": "singlet", "starts_relaxed": {"by the learned potential": 16, "by DFT, until clearly higher": 3}, "in_PBE0-D3(BJ)": {"bonds_to_the_centre": [{"ligand": "H", "count": 2, "distances_Å": {"B–H": 1.187}, "bond_order": 0.98, "relaxed_force_constant_N_per_m": 392, "ligand's_intrinsic_charge_e": 0.04}, {"ligand": "I", "count": 1, "distances_Å": {"B–I": 2.1}, "bond_order": 1.42, "relaxed_force_constant_N_per_m": 244, "ligand's_intrinsic_charge_e": 0.09}], "angles_degrees": {"H–B–H": [125], "H–B–I": [118]}, "centre's_charge_e": {"intrinsic": -0.18, "Bader": 1.59}, "dipole_moment_D": 0.41, "highest_filled_level_eV": -7.59, "orbital_gap_eV": 5.37, "zero_point_energy_kJ_per_mol": 52.8, "entropy_at_298_K_J_per_mol_K": 254, "strongest_harmonic_infrared_bands_[cm⁻¹,km/mol]": [[608, 41], [927, 12], [1163, 104], [2623, 94], [2750, 51]], "atoms_Å": "B 0.000 0.000 0.000; H 0.281 -0.748 -0.878; H 0.011 1.183 -0.094; I -0.555 -0.828 1.848"}}, {"species": "BH2", "name": "boron dihydride", "formula": "H2B", "spin": "doublet", "⟨S²⟩_in_ωB97M-V": 0.751, "starts_relaxed": {"by the learned potential": 8, "by DFT, until clearly higher": 3}, "in_PBE0-D3(BJ)": {"bonds_to_the_centre": [{"ligand": "H", "count": 2, "distances_Å": {"B–H": 1.191}, "bond_order": 1.0, "relaxed_force_constant_N_per_m": 385, "ligand's_intrinsic_charge_e": 0.03}], "angles_degrees": {"H–B–H": [129]}, "centre's_charge_e": {"intrinsic": -0.07, "Bader": 1.27}, "centre's_intrinsic_spin_population": 1.02, "dipole_moment_D": 0.5, "highest_filled_level_eV": -6.16, "orbital_gap_eV": 3.82, "zero_point_energy_kJ_per_mol": 37.8, "entropy_at_298_K_J_per_mol_K": 194, "strongest_harmonic_infrared_bands_[cm⁻¹,km/mol]": [[978, 8], [2583, 14], [2755, 93]], "atoms_Å": "B 0.000 0.000 0.000; H -1.164 -0.142 0.206; H 0.718 -0.601 -0.736"}}, {"species": "I", "name": "iodine atom", "formula": "I", "smiles": "[I]", "spin": "doublet", "⟨S²⟩_in_ωB97M-V": 0.753}], "run_times": ["search over shapes, conformers and spins, with the learned potential OrbMol-v2, 2 runs (3 to 4 atoms): 11 s each on 4 vCPUs (AMD EPYC).", "PBE0-D3(BJ) relaxations and vibrations, in the DFT code, 3 runs (1 to 4 atoms): 6 to 68 s each on 4 vCPUs (AMD EPYC).", "single points in four functionals, with PBE0's charges and bond orders, in the DFT code, 3 runs (1 to 4 atoms): 7 to 32 s each on 4 vCPUs (AMD EPYC).", "PBE0 single points without and with spin–orbit coupling, in the DFT code, 3 runs (1 to 4 atoms): 4 to 9 s each on 4 vCPUs (AMD EPYC).", "CCSD(T) in a triple-zeta basis, and MP2 in a quadruple-zeta one, in the DFT code, 3 runs (1 to 4 atoms): 5 to 11 s each on 4 vCPUs (AMD EPYC).", "PBE0-D3(BJ) single points of the two unrelaxed fragments, in the DFT code (3 atoms): 6 s on 4 vCPUs (AMD EPYC)."]}